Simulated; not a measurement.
{"formula": "ZrZn7", "space_group": "P4/mmm", "property": "orbital make-up of the electronic states", "method": {"name": "r²SCAN, with Löwdin's projections of the states", "program": "our DFT code", "known_error": "In our tests on 61 crystals, our DFT code and VASP agreed within 0.05 eV on a centre and 1 point on a share nine times in ten, but another choice of orbitals often changes a share by 10 to 60% of itself, and typically moves a centre by 0.1 eV, or by 0.3 for an early metal's d and 0.7 for a metal's p."}, "notes": ["Our DFT code projects the states on free atoms' orbitals, made orthogonal by Löwdin's method, and our own script averages over energy, so counts and shares are approximate.", "A shell's centre is the mean energy of the middle 80% of its filled states, over all its element's atoms, and its marks are the means around their 10% and 90% points. Its count includes its share of the bonds, so a formally empty shell has one too.", "In our tests against measurement (in arXiv:1505.05245 and arXiv:2007.11150), r²SCAN put the d states of Zn and Cd 1.6 to 3.2 eV too high.", "Energies are from the Fermi level, and states are counted down to −17 eV. A shell may have gaps between its marks, so its centre is a mean and needn't be a level. Weight in a distant band can pull a mark far out, and the centre too.", "Densities of states are of both spins, and are converged to about 5%, except beside narrow peaks and in dips. Those at the Fermi level are averaged over about 0.1 eV, so beside a steep edge they take in its tail."], "caution": "Some of these results are doubtful; see the notes after them.", "structure": {"cell": {"a": 4.2, "c": 6.89}, "sites": [["Zr", "1a", 0, 0, 0], ["Zn", "1b", 0, 0, 0.5], ["Zn", "1c", 0.5, 0.5, 0], ["Zn", "1d", 0.5, 0.5, 0.5], ["Zn", "4i", 0, 0.5, 0.2672]], "relaxed_in": "r²SCAN", "starting_structure": "a calculated one from the Alexandria database"}, "values": {"filled_shells": {"Zr 4d": {"electrons_per_atom": 4.2, "centre_eV": -2.14, "lower_mark_eV": -6.1, "upper_mark_eV": -0.5}, "Zn 3d": {"electrons_per_atom": 10.0, "centre_eV": -7.94, "lower_mark_eV": -8.6, "upper_mark_eV": -7.4}}, "states_at_the_fermi_level_per_eV_per_atom": 0.28, "mean_states_per_eV_per_atom_in_ranges_from_the_fermi_level": {"−1.5 to 0 eV": 0.29, "−0.3 to 0 eV": 0.24, "0 to 0.3 eV": 0.36, "0 to 1.5 eV": 0.33}, "shares_at_the_fermi_level_percent": {"Zr 4d": 37, "Zn 3d": 2, "the rest": 60}, "states_at_the_fermi_level_per_eV_per_atom_of_its_element": {"Zr 4d": 0.84, "Zn 3d": 0.008}}, "ground_state": {"method": "r²SCAN", "program": "our DFT code", "energy_above_hull_meV_per_atom": 88, "magnetic_order": "none"}, "notes_on_the_results": {"notes": ["Within 1.5 eV of the Fermi level the density of states, per eV and atom and averaged over about 0.1 eV, is highest (0.45) at +1.05 eV. Within 1.5 eV of the Fermi level it is lowest (0.16) at +1.45 eV.", "The rest of the states lies in shells that aren't named, such as most elements' outer s, or in no orbital, as between the atoms. At the Fermi level it is so large that the named shells are a poor description. Most metals' empty p shells aren't projected on, so their neighbours' counts and shares take in part of that weight."]}, "run_times": {"this_property": ["Our DFT code, r²SCAN single point with density of states (8 atoms, 405 k-points, 2,560-point k-mesh for the density of states): 23 s on 16 vCPUs (Intel Xeon)."]}}